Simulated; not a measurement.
{"formula": "Gd3Mg3PtGe2", "space_group": "P-62m", "property": "electric field gradients and quadrupole couplings", "method": {"name": "r²SCAN", "program": "dft", "known_error": "These runs use the DFT code's usual PAW data, as the ground state did."}, "notes": ["The gradients are for atoms at rest. Vzz is the tensor's principal value of largest size. A coupling is the size of eQVzz/h, for the isotope's tabulated quadrupole moment Q (Stone, IAEA, INDC(NDS)-0833, 2021).", "Spin–orbit coupling is left out, which can move the gradients at and beside Gd and Pt. In our tests it moved some heavy elements' by next to nothing, and Bi's in Bi₂Se₃ by over half.", "The gradient at Gd is less sure than the known error says: in our tests on three metals, Gd's was 0.4 to 1.6 times the measured one.", "We haven't compared a gradient at Pt with measurement, so the known error doesn't cover it.", "The remaining notes are on the crystal's structure and ground state.", "r²SCAN can choose the wrong magnetic order in a metal."], "caution": "Some of these results are doubtful; see the notes after them.", "values": {"sites": {"Gd": {"Vzz_1e21_V_per_m2": -5.41, "asymmetry": 0.14, "isotope": "155Gd", "quadrupole_coupling_size_MHz": 166, "highest_NQR_line_MHz": 83.4}, "Mg": {"Vzz_1e21_V_per_m2": 1.06, "asymmetry": 0.74, "isotope": "25Mg", "quadrupole_coupling_size_MHz": 5.1, "highest_NQR_line_MHz": 1.41}, "Pt": {"Vzz_1e21_V_per_m2": 10.6, "asymmetry": 0.17, "Vzz_axis": "along c"}, "Ge": {"Vzz_1e21_V_per_m2": -5.31, "asymmetry": 0.04, "isotope": "73Ge", "quadrupole_coupling_size_MHz": 25.2, "highest_NQR_line_MHz": 4.19}}}, "structure": {"cell": {"a": 7.301, "c": 4.299}, "sites": [["Gd", "3f", 0.4127, 0, 0], ["Mg", "3g", 0.7615, 0, 0.5], ["Pt", "1a", 0, 0, 0], ["Ge", "2d", "1/3", "2/3", 0.5]], "relaxed_in": "r²SCAN", "starting_structure": "a guess, made by putting other elements into another crystal's structure, and relaxing or resizing it with learned potentials"}, "ground_state": {"method": "r²SCAN", "program": "dft", "energy_above_hull_meV_per_atom": 0, "magnetic_order": "antiferromagnetic"}, "notes_on_the_results": {"notes": ["At Pt, a coarser mesh of k-points changes the gradient by 5%.", "By Löwdin's projections in the DFT code, Pt's d orbitals hold 9.22 electrons, and dxy + dx²−y² − (dxz + dyz)/2 − dz² is −0.06, with z along the axis of Vzz. These counts move charge from anions to cations, so they compare only between sites with like neighbours, and to about 0.03 electron. A positive imbalance makes Vzz more positive, but uneven p orbitals, which aren't counted, often outweigh it.", "The gradient at Pt is what is left of large parts that cancel.", "At Gd, Mg and Ge, a coarser mesh of k-points may change the gradient by up to a quarter, or by 0.04 × 10²¹ V/m² where it is small.", "The gradients are those of the magnetic state, whose order, uneven filling of the orbitals or slight distortion can give a site a gradient or an asymmetry that the structure's symmetry forbids. Where it makes a site's atoms differ, the largest is given. Vzz runs from −5.41 to −4.85 at Gd, from +1.00 to +1.06 at Mg and from −5.31 to −4.95 at Ge. An NQR line leaves out the hyperfine field of that order, which would split it.", "The remaining notes are on the crystal's structure and ground state.", "In its magnetic order, a distortion shifts atoms by up to 0.01 Å, which is averaged out in the structure that is given."]}, "run_times": {"this_property": ["r²SCAN single point with electric field gradients (18 atoms, 480 k-points, spin-polarised): 5.7 min on 16 vCPUs (Intel Xeon).", "r²SCAN single point with electric field gradients on a coarser k-mesh as a check (18 atoms, 224 k-points, spin-polarised): 3.5 min on 16 vCPUs (Intel Xeon).", "r²SCAN single point (18 atoms, 288 k-points, spin-polarised): 3.4 min on 16 vCPUs (Intel Xeon).", "Together these used 3.4 vCPU-hours."]}}